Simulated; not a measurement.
{"formula": "Zr6O", "space_group": "P-31m", "property": "surface energy and work function", "of": {"face": "(1 0 -1 0)", "termination": "2 Zr, with Zr2O at 1.62 Å beneath it as cut"}, "method": {"name": "r²SCAN on a slab", "program": "dft", "known_error": "In our r²SCAN tests, work functions were 0.2 eV too low on average and up to 0.7 (37 faces of 16 crystals), and five elements' mean surface energies within 21% of measurement; compounds' are untested."}, "notes": ["The surface stress is rough: in our test on one face of a metal, it went from 0.8 to 1.9 N/m with the mesh and the thickness.", "The cut breaks 41.0 Zr–Zr (3.19 to 3.28 Å) bonds per nm², for the two new faces together.", "The slab is bare and stoichiometric. A learned potential (PET-OMat) chose its cut and starting positions, from which r²SCAN relaxed it. A reconstruction may have been missed, and no other thickness was tried."], "caution": "The crystal's structure or ground state is in some doubt; see the notes after the results.", "structure": {"cell": {"a": 5.649, "c": 5.183}, "sites": [["Zr", "6k", 0.3303, 0, 0.2535], ["O", "1a", 0, 0, 0]], "relaxed_in": "r²SCAN", "starting_structure": "a calculated one, made by putting other elements into a structure from the Materials Project or the Crystallography Open Database and relaxing it with the learned potential PET-OMat", "slab": {"atoms": 21, "thickness_A": 14.7, "surface_cell": {"a": 5.18, "b": 5.65, "gamma": 90.0}}}, "values": {"surface_energy_J_per_m2": 1.84, "work_function_eV": 3.04, "tensile_surface_stress_averaged_over_directions_N_per_m": 2.4, "outer_atoms_move_out_from_slab_middle_A": {"Zr": -0.13}}, "ground_state": {"method": "r²SCAN", "program": "dft", "energy_above_hull_meV_per_atom": 15, "magnetic_order": "none"}, "notes_on_the_results": {"notes": ["The remaining notes are on the crystal's structure and ground state.", "The crystal lies 15 meV per atom above another structure of this formula, one built by analogy with a form of Ti₆O, in space group P-31c."]}, "run_times": {"this_property": ["The learned potential PET-OMat, first guess at the structure, which DFT may not use (7 atoms): 10 s on 4 vCPUs (AMD EPYC).", "The learned potential PET-OMat, screening and relaxations of candidate slabs, 3 runs (at most 112 atoms): from 39 s (1 face) to 3.3 min (13 faces) on 16 vCPUs (AMD EPYC), summing to 4.7 min.", "r²SCAN relaxation in a fixed cell, 2 runs (cell with vacuum): 28 s (35 atoms, 25 k-points, 5 steps) and 44 s (42 atoms, 28 k-points, 7 steps) on 16 vCPUs (AMD EPYC).", "r²SCAN relaxation in a fixed cell, 2 runs (21 atoms, 49 k-points, cell with vacuum): 1.7 min (5 steps) and 2.3 min (6 steps) on 4 vCPUs (Intel Xeon Platinum 8488C).", "r²SCAN single point, 8 runs: from 23 s (7 atoms, 1,300 k-points) to 3.9 min (42 atoms, 60 k-points, cell with vacuum) on 4 vCPUs, summing to 13 min.", "Together these used 2.7 vCPU-hours.", "These runs were for 4 cuts of its faces together."]}}